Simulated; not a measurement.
{"formula": "Mg2Cu3Zn", "space_group": "P6_3/mmc", "property": "electric field gradients and quadrupole couplings", "method": {"name": "r²SCAN", "program": "dft", "known_error": "In our tests on 74 crystals, 83 quadrupole couplings of various elements lay typically 10% from the measured ones, and within 25% four times in five, though small ones can be far off."}, "notes": ["The gradients are for atoms at rest. Vzz is the tensor's principal value of largest size. A coupling is the size of eQVzz/h, for the isotope's tabulated quadrupole moment Q (Stone, IAEA, INDC(NDS)-0833, 2021)."], "caution": "Some of these results are doubtful; see the notes after them.", "structure": {"cell": {"a": 5.012, "c": 7.938}, "sites": [["Mg", "4f", "1/3", "2/3", 0.0637], ["Cu", "6h", 0.8291, 0.6582, 0.25], ["Zn", "2a", 0, 0, 0]], "relaxed_in": "r²SCAN", "starting_structure": "a calculated one from the Alexandria database"}, "values": {"sites": {"Mg": {"Vzz_1e21_V_per_m2": -0.34, "asymmetry": 0.0, "isotope": "25Mg", "quadrupole_coupling_size_MHz": 1.62, "highest_NQR_line_MHz": 0.487}, "Cu": {"Vzz_1e21_V_per_m2": -4.75, "asymmetry": 0.52, "Vzz_axis": "at right angles to c", "isotope": "63Cu", "quadrupole_coupling_size_MHz": 25.3, "highest_NQR_line_MHz": 13.2}, "Zn": {"Vzz_1e21_V_per_m2": -4.74, "asymmetry": 0.0, "isotope": "67Zn", "quadrupole_coupling_size_MHz": 14.0, "highest_NQR_line_MHz": 4.2}}}, "ground_state": {"method": "r²SCAN", "program": "dft", "energy_above_hull_meV_per_atom": 0, "magnetic_order": "none"}, "notes_on_the_results": {"notes": ["At Cu, a coarser mesh of k-points changes the gradient by 8%.", "By Löwdin's projections, Cu's d orbitals hold 9.82 electrons, and dxy + dx²−y² − (dxz + dyz)/2 − dz² is +0.02, with z along the axis of Vzz. These counts move charge from anions to cations, so they compare only between sites with like neighbours, and to about 0.03 electron. A positive imbalance makes Vzz more positive, but uneven p orbitals, which aren't counted, often outweigh it.", "At Mg and Zn, a coarser mesh of k-points may change the gradient by up to a quarter, or by 0.04 × 10²¹ V/m² where it is small."]}, "run_times": {"this_property": ["r²SCAN single point with electric field gradients (12 atoms, 1,352 k-points): 14 s on 16 vCPUs (Intel Xeon).", "r²SCAN single point with electric field gradients (12 atoms, 700 k-points): 32 s on 4 vCPUs (Intel Xeon).", "r²SCAN single point (12 atoms, 700 k-points): 34 s on 4 vCPUs (Intel Xeon).", "Together these used 8.1 vCPU-minutes."]}}